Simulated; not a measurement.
{"formula": "CaAgSeF", "space_group": "P4/nmm", "property": "Seebeck coefficient against doping and temperature", "of": {"carriers": "electrons"}, "method": {"name": "Boltzmann equation at a constant relaxation time, on HSE06's bands with spin–orbit coupling, as our own script fitted them to its levels and r²SCAN's", "program": "The DFT code and BoltzTraP2 26.3.1", "known_error": "In our only tests with gaps over 1 eV in r²SCAN, on three oxides and TiCoSb, whose gaps reach 2.2 eV, it fell short of all 14 measured coefficients, typically by a third. Our checks add no k-points between the lines that a note describes, so a value can occasionally be off by several times what they show, above all where many bands cross near an edge, as in a supercell."}, "notes": ["Each mass is that of one parabolic band with as many electrons and the same conductivity or Seebeck coefficient.", "The values without an axis are for grains of all orientations side by side.", "While one sign of carrier conducts, the coefficient depends on how the relaxation time changes with energy, and not on its length. The second set of values has scattering in proportion to the density of states, which in doped crystals missed measurements by more, nearly always falling short, and sometimes had the wrong sign.", "The highest power factor is sought among the dopings of 10¹⁷ to 10²¹ per cm³ that give the coefficient the carriers' own sign, and leave the Fermi level within 0.5 eV of the gap.", "Doping only moves the Fermi level in the static crystal's bands, which is crude at 10²¹ per cm³. Phonon drag and polarons are left out, and whether the crystal can be so doped or so heated isn't calculated.", "The remaining notes are on the crystal's structure and ground state.", "r²SCAN puts Cu's and Ag's filled d levels too high, so such a compound's gap is typically 0.6 to 1.1 eV too narrow, and can close."], "caution": "Some of these results are doubtful; see the notes after them.", "values": {"net_doping_per_cm3": [1e+18, 1e+19, 1e+20, 1e+21], "seebeck_coefficient_microvolt_per_K": {"300 K": [-336, -154, -44, null], "600 K": [-428, -237, -85, null], "900 K": [-484, -290, -121, null]}, "seebeck_coefficient_with_scattering_by_density_of_states_microvolt_per_K": {"300 K": [-289, -113, -19, null], "600 K": [-374, -184, -42, null], "900 K": [-425, -231, -66, null]}, "seebeck_coefficient_by_axis_microvolt_per_K": {"a": {"300 K": [-336, -154, -44, null], "600 K": [-429, -237, -87, null], "900 K": [-486, -291, -124, null]}, "c": {"300 K": [-337, -155, -43, null], "600 K": [-428, -236, -81, null], "900 K": [-480, -285, -111, null]}}, "conductivity_over_relaxation_time_1e18_per_ohm_m_s": {"300 K": [0.093, 0.9, 7.5, null], "600 K": [0.086, 0.84, 7.2, null], "900 K": [0.079, 0.78, 6.8, null]}, "conductivity_over_relaxation_time_by_axis_1e18_per_ohm_m_s": {"a": {"300 K": [0.1, 1.0, 8.3, null], "600 K": [0.095, 0.93, 8.1, null], "900 K": [0.088, 0.87, 7.7, null]}, "c": {"300 K": [0.072, 0.7, 5.8, null], "600 K": [0.067, 0.66, 5.6, null], "900 K": [0.061, 0.6, 5.1, null]}}, "undoped_seebeck_coefficient_microvolt_per_K": {"900 K": -566}, "undoped_seebeck_coefficient_with_scattering_by_density_of_states_microvolt_per_K": {"900 K": -1071}, "undoped_seebeck_coefficient_by_axis_microvolt_per_K": {"a": {"900 K": -419}, "c": {"900 K": -1160}}, "undoped_conductivity_over_relaxation_time_1e18_per_ohm_m_s": {"900 K": 3.6e-05}, "undoped_conductivity_over_relaxation_time_by_axis_1e18_per_ohm_m_s": {"a": {"900 K": 4.3e-05}, "c": {"900 K": 2.1e-05}}, "undoped_carriers_of_each_sign_per_cm3": {"900 K": 340000000000000.0}, "fermi_level_above_the_conduction_band_bottom_eV": {"300 K": [-0.03, 0.04, 0.24, null], "600 K": [-0.13, 0.0, 0.22, null], "900 K": [-0.25, -0.06, 0.2, null]}, "conductivity_mass_in_electron_masses": {"300 K": [0.3, 0.31, 0.38, null], "600 K": [0.33, 0.33, 0.39, null], "900 K": [0.36, 0.36, 0.41, null]}, "seebeck_mass_in_electron_masses": {"300 K": [0.29, 0.3, 0.32, null], "600 K": [0.3, 0.3, 0.32, null], "900 K": [0.31, 0.31, 0.33, null]}, "highest_power_factor_over_relaxation_time_1e10_W_per_m_K2_s": {"300 K": 2.2, "600 K": 5.9, "900 K": 10}, "doping_at_that_power_factor_per_cm3": {"300 K": 1e+19, "600 K": 4e+19, "900 K": 7e+19}, "seebeck_coefficient_at_that_power_factor_microvolt_per_K": {"300 K": -137, "600 K": -139, "900 K": -145}, "gap_of_these_bands_eV": 1.95}, "structure": {"origin_choice": 2, "cell": {"a": 3.991, "c": 9.229}, "sites": [["Ag", "2a", 0.75, 0.25, 0], ["Ca", "2c", 0.25, 0.25, 0.3624], ["Se", "2c", 0.25, 0.25, 0.7899], ["F", "2b", 0.75, 0.25, 0.5]], "relaxed_in": "r²SCAN", "starting_structure": "a calculated one, made by putting other elements into a structure from the Materials Project or the Crystallography Open Database and relaxing it with the learned potential PET-OMat"}, "ground_state": {"method": "r²SCAN", "program": "dft", "energy_above_hull_meV_per_atom": 21, "magnetic_order": "none"}, "notes_on_the_results": {"notes": ["The bands are r²SCAN's, corrected by a fit to HSE06's own levels at 40 k-points. Near the edges the fit misses a point that is left out of it by about 1 meV, on average.", "The bands have a gap of 1.95 eV, against a gap of 1.48 eV in r²SCAN with spin–orbit coupling.", "Within 0.3 eV of their bottom, the conduction bands have minima at Γ (one valley).", "The sums count the calculated bands' states within 1.2 eV of the band edges, with BoltzTraP2's limit on the Fermi function's argument (fd._FD_XMAX) set to 60. For the second set, our script finds the mean squared velocity at each energy in bins of 0.005 meV, on up to eight randomly shifted k-meshes.", "BoltzTraP2 interpolated the bands from 653 k-points that symmetry leaves distinct, and misses further points near the edges by about 1 meV. The crystal's lattice planes lie up to 9.2 Å apart, so each k-point near a band edge was put on a line of 16 across the zone, at right angles to those planes. As a check, the sums were repeated with lines of half as many, and with a Fourier series that is smoother from one line to the next, each time with other random shifts. That changes the given tables of Seebeck coefficients and conductivities by 1% or less, with a coefficient's size taken as at least 86 μV/K and at most 500.", "The undoped values hang on the gap, and the coefficient above all on the assumption that electrons and holes have the same relaxation time. At 900 K they hold only for a perfect crystal, since a real one's defects can outnumber so few carriers. At 300 and 600 K so few carriers cross the gap that they aren't given.", "A null Seebeck coefficient at one doping is where the Fermi level would lie over 0.5 eV beyond the gap, which wasn't calculated."]}, "run_times": {"this_property": ["r²SCAN+SOC single point with band energies, 4 runs (8 atoms, 64 k-points): from 13 s (bands at 40 k-points) to 20 s (bands at 107 k-points) on 16 vCPUs, summing to 60 s.", "r²SCAN+SOC single point with band energies, 2 runs (8 atoms, 64 k-points): 8 s (bands at 2 k-points) and 15 s (bands at 10 k-points) on 4 vCPUs (AMD EPYC).", "Gaussian-process model of a hybrid's correction to the bands, 3 runs: 1 s each on 4 vCPUs (AMD EPYC), summing to 3 s.", "HSE06+SOC single point with band energies, 2 runs (8 atoms, 36 k-points, light settings): 58 s (bands at 12 k-points) and 60 s (bands at 18 k-points) on 16 vCPUs.", "r²SCAN+SOC single point with band energies, 3 runs (8 atoms, 64 k-points): from 18 s (bands at 137 k-points) to 19 s (bands at 138 k-points) on 16 vCPUs (Intel Xeon), summing to 55 s.", "BoltzTraP2, band interpolation and Boltzmann transport, 3 runs (8 atoms, 5 bands): from 10 s to 11 s (both of those: 653 irreducible k-points) on 4 vCPUs (AMD EPYC), summing to 31 s.", "BoltzTraP2, band interpolation and search for valleys (8 atoms, 5 bands, 247 irreducible k-points): 2 s on 4 vCPUs (AMD EPYC).", "Together these used 66 vCPU-minutes."]}}